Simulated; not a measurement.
{"formula": "Ba4Ir3O10", "space_group": "Cmce", "property": "Bader charges", "method": {"name": "r²SCAN, with Bader's analysis of the density", "program": "our DFT code", "known_error": "In our tests on over 100 crystals, our DFT code's and VASP's mean charges of an element differed by 0.01 e in the median, and by about 0.3 e at most, in perchlorates, where our DFT code's match a calculation with all the electrons."}, "notes": ["Sites are numbered by element in the order of the structure's list, and are given only where an element's atoms differ by 0.05 e or more.", "A Bader charge is not an oxidation state: in a salt it's usually smaller, and in an alloy it also counts how the atoms share the space.", "Our own script averages the atoms' charges, and gives any maximum of the density on a bond between two like atoms of a non-metal or metalloid to those atoms.", "Electrons between the atoms, as in an electride, count as an atom's unless the density has a maximum there.", "The values leave out spin–orbit coupling.", "The remaining notes are on the crystal's structure and ground state.", "Without a U, r²SCAN can turn an insulating oxide or halide with moments into a metal.", "r²SCAN can give a metal moments that are too large, or that the real one lacks, and can choose the wrong order."], "caution": "The crystal's structure or ground state is in some doubt; see the notes after the results.", "structure": {"cell": {"a": 5.775, "b": 13.263, "c": 13.262}, "sites": [["Ba", "8f", 0, 0.0393, 0.3606], ["Ba", "8f", 0, 0.2425, 0.1196], ["Ir", "4a", 0, 0, 0], ["Ir", "8f", 0, 0.121, 0.8514], ["O", "8e", 0.25, 0.3925, 0.25], ["O", "8f", 0, 0.0392, 0.1484], ["O", "8f", 0, 0.2309, 0.3391], ["O", "16g", 0.2292, 0.1125, 0.9671]], "relaxed_in": "r²SCAN", "starting_structure": "a measured one from the Crystallography Open Database"}, "values": {"mean_charges_e": {"Ba": 1.61, "Ir": 1.64, "O": -1.13}, "charges_of_unlike_sites_e": {"Ir1": 1.54, "Ir2": 1.69, "O1": -1.12, "O2": -1.15, "O3": -1.2, "O4": -1.1}, "mean_basin_volumes_Å3": {"Ba": 22.7, "Ir": 11.7, "O": 12.8}}, "ground_state": {"method": "r²SCAN", "program": "our DFT code", "energy_above_hull_meV_per_atom": 0, "magnetic_order": "ferromagnetic", "kind_of_order_is_decided_in_this_method": false}, "notes_on_the_results": {"notes": ["The remaining notes are on the crystal's structure and ground state.", "The magnetic order is undecided, since the lowest states are too close to rank with confidence.", "Spin–orbit coupling takes the ground state's density of states at the Fermi level from 0.07 to 0.32 per eV per atom.", "Spin–orbit coupling takes the ground state's largest spin moment from 0.21 to 0.11 μB."]}, "run_times": {"this_property": ["Our DFT code, r²SCAN single point with Bader charges (34 atoms, 80 k-points, spin-polarised): 80 s on 16 vCPUs (Intel Xeon)."]}}